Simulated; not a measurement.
{"formula": "YIr2AlB", "space_group": "Cmcm", "property": "plasma frequency and Fermi velocity", "method": {"name": "r²SCAN", "program": "The DFT code and BoltzTraP2 26.3.1", "known_error": "In our tests on 28 metals, its plasma frequencies missed the measured ones by 13% in the median and were mostly too high, most of all in the magnets Fe and FeSn, at 1.7 and 2.6 times the measured."}, "notes": ["BoltzTraP2 interpolated the bands from 228 irreducible k-points. The sums over the Fermi surface are at 300 K, without spin–orbit coupling. The plasma frequency is Drude's, unscreened. All electrons are taken to have one mean free path λ, which isn't calculated. Correlations that make electrons heavier are left out."], "structure": {"cell": {"a": 3.978, "b": 11.231, "c": 7.258}, "sites": [["Y", "4c", 0, 0.4466, 0.25], ["Ir", "8f", 0, 0.1657, 0.059], ["Al", "4c", 0, 0.7283, 0.25], ["B", "4a", 0, 0, 0]], "relaxed_in": "r²SCAN", "starting_structure": "a calculated one from the Alexandria database"}, "values": {"plasma_frequency_eV": 3.45, "rms_fermi_velocity_1e5_m_per_s": 4.39, "resistivity_times_mean_free_path_1e-16_ohm_m2": 19.7, "lowest_plasma_frequency_eV": 2.65, "highest_plasma_frequency_eV": 3.8, "resistivity_times_mean_free_path_along_best_axis_1e-16_ohm_m2": 16.0, "resistivity_times_mean_free_path_along_worst_axis_1e-16_ohm_m2": 33.9}, "ground_state": {"method": "r²SCAN", "program": "dft", "energy_above_hull_meV_per_atom": 56, "magnetic_order": "none"}, "notes_on_the_results": {"notes": ["The plasma frequency is 3.80 eV along a, 3.78 along c and 2.65 along b, with a root mean square of 3.45. On their own k-mesh, these sums have 0.38 states per eV and atom at the Fermi level.", "The resistivity times λ is 16.0 × 10⁻¹⁶ Ω m² along c, 16.6 along a and 33.9 along b, with a harmonic mean of 19.7."]}, "run_times": {"this_property": ["r²SCAN single point with band energies, 3 runs (10 atoms, 300 k-points): from 8 s (bands at 102 k-points) to 13 s (bands at 320 k-points) on 16 vCPUs (Intel Xeon), summing to 30 s.", "BoltzTraP2, band interpolation and Boltzmann transport, 2 runs (10 atoms, 5 bands): 2 s (102 irreducible k-points) and 3 s (228 irreducible k-points) on 4 vCPUs (AMD EPYC).", "Together these used 8.3 vCPU-minutes."]}}